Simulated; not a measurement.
{"formula": "CrGeNbO6", "space_group": "P4_2nm", "property": "electric field gradients and quadrupole couplings", "method": {"name": "r²SCAN+U (U = 1 eV on Cr)", "program": "dft", "known_error": "In our tests on 74 crystals, none a known magnet or with a U, 83 quadrupole couplings lay typically 10% from the measured ones, but small ones can be far off, and in four salts with nearly degenerate d orbitals Fe's Mössbauer splittings were mostly 1.6 to 3 times too large."}, "notes": ["The gradients are for atoms at rest. Vzz is the tensor's principal value of largest size. A coupling is the size of eQVzz/h, for the isotope's tabulated quadrupole moment Q (Stone, IAEA, INDC(NDS)-0833, 2021). A site's number counts its element's sites in the structure's order.", "The gradients are those of the magnetic state, whose order, uneven filling of the orbitals or slight distortion can give a site a gradient or an asymmetry that the structure's symmetry forbids. Where it makes a site's atoms differ, the largest is given. An NQR line leaves out the hyperfine field of that order, which would split it.", "The remaining notes are on the crystal's structure and ground state.", "In our tests on oxides, the gap in r²SCAN with a U missed measured ones by 0.5 eV on average, and was about as often too wide as too narrow.", "r²SCAN+U can choose the wrong magnetic order, or give one to a crystal that really has none."], "caution": "Some of these results are doubtful; see the notes after them.", "values": {"sites": {"Cr": {"Vzz_1e21_V_per_m2": 0.61, "asymmetry": 0.58, "isotope": "53Cr", "quadrupole_coupling_size_MHz": 2.2, "highest_NQR_line_MHz": 1.16}, "Ge": {"Vzz_1e21_V_per_m2": 2.88, "asymmetry": 0.74, "isotope": "73Ge", "quadrupole_coupling_size_MHz": 13.6, "highest_NQR_line_MHz": 2.17}, "Nb": {"Vzz_1e21_V_per_m2": -4.69, "asymmetry": 0.59, "Vzz_axis": "along c", "isotope": "93Nb", "quadrupole_coupling_size_MHz": 36.3, "highest_NQR_line_MHz": 5.87}, "O1": {"Vzz_1e21_V_per_m2": -7.08, "asymmetry": 0.69, "isotope": "17O", "quadrupole_coupling_size_MHz": 4.38, "highest_NQR_line_MHz": 1.22}, "O2": {"Vzz_1e21_V_per_m2": 6.63, "asymmetry": 0.82, "isotope": "17O", "quadrupole_coupling_size_MHz": 4.1, "highest_NQR_line_MHz": 1.12}, "O3": {"Vzz_1e21_V_per_m2": 7.02, "asymmetry": 0.8, "isotope": "17O", "quadrupole_coupling_size_MHz": 4.35, "highest_NQR_line_MHz": 1.19}}}, "structure": {"cell": {"a": 4.577, "c": 8.903}, "sites": [["Cr", "2a", 0, 0, 0], ["Ge", "2a", 0, 0, 0.3323], ["Nb", "2a", 0, 0, 0.6701], ["O", "4c", 0.1901, 0.1901, 0.1723], ["O", "4c", 0.1913, 0.1913, 0.4929], ["O", "4c", 0.2053, 0.2053, 0.8294]], "relaxed_in": "r²SCAN+U (U = 1 eV on Cr)", "starting_structure": "a calculated one from the Alexandria database"}, "ground_state": {"method": "r²SCAN+U", "program": "dft", "energy_above_hull_meV_per_atom": 22, "magnetic_order": "antiferromagnetic"}, "notes_on_the_results": {"notes": ["By Löwdin's projections, Nb's d orbitals hold 2.95 electrons, and dxy + dx²−y² − (dxz + dyz)/2 − dz² is +0.04, with z along the axis of Vzz. These counts move charge from anions to cations, so they compare only between sites with like neighbours, and to about 0.03 electron. A positive imbalance makes Vzz more positive, but uneven p orbitals, which aren't counted, often outweigh it.", "Where the asymmetry is near 1, Vzz's sign and axis say little."]}, "run_times": {"this_property": ["r²SCAN+U single point with electric field gradients (18 atoms, 192 k-points, spin-polarised): 21 s on 16 vCPUs (AMD EPYC).", "r²SCAN+U single point (18 atoms, 192 k-points, spin-polarised): 23 s on 16 vCPUs (AMD EPYC).", "Together these used 12 vCPU-minutes."]}}